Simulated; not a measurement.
{"property": "migration barrier of a dopant or an impurity", "host": "TiO2", "host_structure": "rutile", "guest": "Au", "defect": "interstitial Au", "charge": 1, "unpaired_electrons": 0, "choice_of_charge": "A rough first look in r²SCAN tried the charges +3, +1 and −1, and set aside −1, for which it had no lowest form that held its carriers. This one was taken as the lowest of the rest over part of the gap. It needn't be the stable one at a given Fermi level.", "definition": "The highest point of the lowest path that was found on which the guest can travel without end in at least one direction, counted from the defect's lowest form (a form is a relaxed local minimum), at a fixed charge and spin. As for diffusion in equilibrium, the path needn't pass through that form, though a guest that starts there has to get out of it first. The guest may take a host atom's site while that atom stays beside it (within 3.3 Å for the lowest form, unless the path has a lower one, and about 4.5 Å on the way, or 0.3 Å more in the larger cell). It leaves out the energy to form the defect, and any trapping at others.", "method": "Plane-wave PAW DFT in our DFT code, on the host's r²SCAN lattice, with the supercell fixed and all atoms free. Forms were relaxed from many starts and joined by climbing-image elastic bands, in r²SCAN at 420 eV, in 72 sites with one mean-value k-point. The search then went on from its low forms and hops in 270 sites with one mean-value k-point. In all it took 75 relaxations and 70 bands in r²SCAN. r²SCAN's barrier is from single points on the deciding structures, at 520 eV with 2×2×2 k-points. HSE06's adds to each of those the change from r²SCAN to HSE06 in the 72-site cell, where both relaxed the forms and the bands. HSE06 had no search of its own. The barrier has no spin polarisation. Single points at 420 eV, with the searches' k-points, then tested the lowest form and the highest saddle against r²SCAN's triplet and, if that lay under 2.5 eV above, against a start with opposite spins. Warnings about magnetism can come from those. A charged cell has a uniform background, and no correction, which would nearly cancel in a barrier. There is no zero-point, thermal, spin–orbit or added dispersion term.", "known_errors": "Against measured barriers of interstitials, r²SCAN missed 13 in covalent semiconductors, mostly silicon, by 0.11 eV on average (at worst 0.75 too low); 5 of H, Li and He in TiO₂, SnO₂ and In₂O₃ by 0.42 eV on average (at worst 1.15 too low); and 10 loosely measured ones, most in nitrides, by 0.43 eV on average (at worst 1.15 too low). HSE06 did about as well. None was of a halogen or in HfO₂, ZrO₂ or Al₂O₃, and a measured barrier can include trapping or be along a harder direction. The search can miss a lower form or path. A second one, with other random starts and twice the effort, moved 3 of 97 barriers by over 0.1 eV. VASP, on the same structures, came within 0.02 eV of 18 r²SCAN barriers of closed-shell defects in hosts with a gap, on average, and 0.11 at worst.", "migration_barrier_eV": {"r2SCAN": 0.7, "HSE06": 0.74}, "r2SCAN_barrier_is_for_travel": "along [0 0 1]", "directions": {"about": "These are r²SCAN's as relaxed, and those by extent count from form A. Directions and planes are in the conventional cell, and stand for their equivalents, which together may span more dimensions than one path does. All but the lowest had a lighter search, and so are upper bounds.", "r2SCAN_barriers_by_extent_of_travel_eV": {"along [0 0 1]": 0.7, "in all three dimensions": 0.98}}, "path": {"about": "Structures and energies here are r²SCAN's as relaxed, before the final single points, and energies count from form A. A letter stands for all of a form's copies by symmetry, and a hop may be taken either way. Up to five of the lowest forms are listed, with those on the path. Other atoms than those named may lie well off their sites.", "forms": {"A": {"r2SCAN_energy_eV": 0.0, "is": "Au between the sites, with a displaced Ti atom 3.0 Å from it. Nearest to the guest are 2 O at 1.97 to 1.98 Å and 1 O at 2.32 Å."}, "B": {"r2SCAN_energy_eV": 0.45, "is": "Au between the sites. Nearest to the guest are 2 O at 1.98 to 1.99 Å and 4 O at 2.45 to 2.46 Å."}, "C": {"r2SCAN_energy_eV": 0.84, "is": "Au between the sites, with a displaced Ti atom 2.6 Å from it. Nearest to the guest are 2 O at 1.91 to 2.00 Å."}, "D": {"r2SCAN_energy_eV": 0.9, "is": "Au 0.4 Å from a site of Ti, with a displaced Ti atom 2.7 Å from it. Nearest to the guest are 4 O at 2.15 to 2.23 Å and 2 O at 2.43 to 2.62 Å."}}, "hops": [{"hop": 1, "between": ["B", "B"], "largest_moves": "Au by 1.5 Å", "r2SCAN_energies_along_it_eV": [0.45, 0.56, 0.7, 0.56, 0.45], "is_the_highest": true}], "a_sequence_of_hops_that_repeats": [1], "at_the_highest_saddle": "Nearest to the guest are 4 O at 2.15 Å.", "r2SCAN_top_of_the_lowest_path_found_that_passes_through_A_as_relaxed_eV": 0.75}, "r2SCAN_as_relaxed_by_sites_in_the_supercell_eV": {"72": 0.57, "270": 0.7, "72, for the larger cell's form and saddle": 0.55}, "structures": {"about": "The cells are the host's r²SCAN ones. The atoms are those within 4.5 Å of the guest, in Å from it, as r²SCAN relaxed them. The saddle needn't lie beside the lowest form.", "space_group": "P4_2/mnm (136)", "conventional_cell_ang": [[4.597, 0.0, 0.0], [0.0, 4.597, 0.0], [0.0, 0.0, 2.953]], "supercell_ang": [[13.791, 0.0, 0.0], [0.0, 13.791, 0.0], [0.0, 0.0, 14.767]], "lowest_form": ["Au 0.00 0.00 0.00", "O -0.30 -1.84 0.63", "O 0.29 1.37 -1.40", "O 0.03 0.90 2.14", "O -2.22 1.41 0.46", "O 2.24 -0.97 -1.09", "Ti 1.04 0.01 -2.47", "Ti -1.16 -2.33 -0.98", "Ti -1.28 2.39 -1.00", "O 2.42 1.54 0.45", "O -0.29 -1.49 -2.53", "O -2.62 -0.95 -0.99", "Ti 2.91 -0.20 0.45", "O 2.13 -0.95 1.94", "O -0.38 3.17 0.49", "Ti -1.25 2.30 1.97", "O -2.64 -0.96 1.94", "Ti 0.98 -0.07 3.31", "Ti -1.44 -2.46 1.98", "O -2.16 1.35 -2.48", "Ti -3.60 0.01 0.47", "O -0.34 -1.52 3.41", "O 2.54 1.34 -2.51", "O 0.14 -3.81 -1.03", "O -2.23 -3.30 0.44", "O 0.16 0.85 -3.98", "O 2.43 -3.32 0.46", "O -0.48 3.32 -2.59", "Ti -3.46 -0.05 -2.47", "O 1.95 3.68 -1.05", "Ti 3.38 2.44 -1.07", "O -2.22 1.38 3.44", "O 0.08 -3.89 1.98", "Ti 3.34 -2.63 -1.08", "O 2.44 1.37 3.40"], "highest_saddle": ["Au 0.00 0.00 0.00", "O 1.12 1.64 0.82", "O -1.64 1.11 -0.82", "O -1.11 -1.64 0.82", "O 1.64 -1.12 -0.82", "Ti 0.02 2.57 -0.79", "Ti -0.02 -2.57 -0.79", "Ti 2.57 -0.02 0.79", "Ti -2.57 0.02 0.79", "O -1.45 0.91 2.20", "O 1.45 -0.91 2.20", "O 0.91 1.45 -2.21", "O -0.91 -1.45 -2.21", "Ti -2.37 0.07 -2.20", "Ti 2.37 -0.07 -2.20", "Ti 0.07 2.37 2.20", "Ti -0.07 -2.37 2.20", "O -0.90 3.22 0.75", "O 3.22 0.90 -0.75", "O -3.22 -0.90 -0.75", "O 0.90 -3.22 0.75", "O 0.90 1.40 3.69", "O -1.40 0.90 -3.69", "O -0.90 -1.40 3.69", "O 1.40 -0.90 -3.69", "O -0.86 3.27 -2.27", "O 3.27 0.86 2.27", "O 0.86 -3.27 -2.27", "O -3.27 -0.86 2.27", "O 1.40 3.80 -0.75", "O 3.80 -1.40 0.76", "O -3.80 1.40 0.76", "O -1.40 -3.80 -0.75", "Ti -2.21 0.05 3.68", "Ti 2.21 -0.05 3.68", "Ti 0.05 2.21 -3.68", "Ti -0.05 -2.21 -3.68"]}, "warnings_in_any_run_including_those_set_aside": {"cutoff_below_recommended": "The cutoff of 420 eV is below the recommended 500 eV.", "changed_orbitals": "An atom's p, d or f electrons moved to other orbitals or atoms between two SCF runs.", "neb_end_point": "The first end point is at least 0.115 eV higher than another geometry on the same side of the energy maximum, so the barrier from this end point is underestimated.", "barrier_in_doubt": "The path is highest at an end point, so it has no barrier, to the accuracy of force_tolerance.", "lost_moment": "An atom or the cell lost its initial magnetic moment."}, "run_times": ["a first look at one charge, with several r²SCAN relaxations side by side, in our DFT code (73 atoms): 252 s on 16 vCPUs (AMD EPYC).", "a stretch of the search, which is many r²SCAN relaxations and elastic bands, in our DFT code, 4 runs (73 to 271 atoms): 4,250 to 7,083 s each on 16 vCPUs (AMD EPYC).", "r²SCAN single point, in our DFT code, 2 runs (73 atoms): 15 to 18 s each on 16 vCPUs (AMD EPYC).", "r²SCAN single point, at the higher cutoff and on the finer mesh, in our DFT code, 4 runs (271 atoms): 345 to 424 s each on 16 vCPUs (AMD EPYC).", "relaxations in r²SCAN and then in HSE06, in our DFT code (73 atoms): 76 s on 16 vCPUs (AMD EPYC).", "elastic bands in r²SCAN and then in HSE06, with their ends' relaxations, in our DFT code, 3 runs (73 atoms): 387 to 454 s each on 16 vCPUs (AMD EPYC).", "HSE06 single point, in our DFT code (73 atoms): 45 s on 16 vCPUs (AMD EPYC).", "r²SCAN single points that test a closed shell against spin-polarised states, in our DFT code (271 atoms): 820 s on 16 vCPUs (AMD EPYC).", "r²SCAN and HSE06 single points that test a closed shell against spin-polarised states, in our DFT code, 2 runs (73 atoms): 204 to 281 s each on 16 vCPUs (AMD EPYC)."]}